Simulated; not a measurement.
{"formula": "CoPd2Se2", "space_group": "Ibam", "property": "surface energy and work function", "of": {"face": "(1 0 1)", "termination": "Pd, with Se at 0.36 Å beneath it as cut"}, "method": {"name": "r²SCAN on a slab", "program": "dft", "known_error": "In our r²SCAN tests on four faces of Fe and Ni, work functions were 0.25 to 1.0 eV too low, and Fe's mean surface energy matched measurement; other magnets' are untested."}, "notes": ["The surface stress is rough: in our test on one face of a metal, it went from 0.8 to 1.9 N/m with the mesh and the thickness.", "The moments are sizes, for each element's outermost atoms, however deep those lie. Each is within a sphere whose radius is about 0.4 of its atom's shortest bond, so a change in that bond at the face changes the value by that alone.", "The cut breaks 14.4 Pd–Se (2.49 to 2.71 Å), 7.2 Pd–Pd (2.82 to 2.90 Å), 4.8 Co–Pd (2.86 Å), 4.8 Co–Se (2.34 Å) and 2.4 Co–Co (2.50 Å) bonds per nm², for the two new faces together.", "The slab is bare and stoichiometric. A learned potential (PET-OMat) chose its cut and starting positions, from which r²SCAN relaxed it. A reconstruction may have been missed, and no other thickness was tried.", "The remaining notes are on the crystal's structure and ground state.", "r²SCAN can give a metal moments that are too large, or that the real one lacks, and can choose the wrong order.", "r²SCAN puts the magnetic metals Cr, Fe and Co too low in energy beside many of their compounds, so this crystal's energy above the hull may be too high."], "caution": "Some of these results are doubtful; see the notes after them.", "structure": {"cell": {"a": 6.036, "b": 10.611, "c": 5}, "sites": [["Co", "4a", 0, 0, 0.25], ["Pd", "8j", 0.122, 0.3868, 0], ["Se", "8j", 0.2122, 0.141, 0]], "relaxed_in": "r²SCAN", "starting_structure": "a calculated one from the Materials Project", "slab": {"atoms": 40, "thickness_A": 15.4, "surface_cell": {"a": 6.6, "b": 6.59, "gamma": 72.9}}}, "values": {"surface_energy_J_per_m2": 0.68, "work_function_eV": 5.1, "tensile_surface_stress_averaged_over_directions_N_per_m": 0.9, "outer_atoms_move_out_from_slab_middle_A": {"Pd": -0.91}, "moment_within_spheres_of_topmost_atoms_μB": {"Co": 1.78}, "their_moment_within_spheres_in_the_crystal_μB": {"Co": 1.02}}, "ground_state": {"method": "r²SCAN", "program": "dft", "energy_above_hull_meV_per_atom": 62, "magnetic_order": "antiferromagnetic"}, "notes_on_the_results": {"notes": ["Relaxing forms new Pd–Se bonds of 2.61 Å in place of severed ones.", "It moves Pd atoms by up to 1.7 Å, so the values are of a face that has rearranged, and may no longer end as it was cut.", "The slab was started in the crystal's magnetic order, and no other was tried, but the spins of some Co atoms near a face turned over.", "The remaining notes are on the crystal's structure and ground state.", "A non-collinear magnetic order, of which none was calculated, is likely to be lower.", "In its magnetic order, a distortion shifts atoms by up to 0.01 Å, which is averaged out in the structure that is given."]}, "run_times": {"this_property": ["The learned potential PET-OMat, first guess at the structure, which DFT may not use (20 atoms): 12 s on 4 vCPUs (AMD EPYC).", "The learned potential PET-OMat, screening and relaxations of candidate slabs, 3 runs (at most 96 atoms): from 96 s (1 face) to 4.2 min (9 faces) on 16 vCPUs (AMD EPYC), summing to 7.5 min.", "r²SCAN relaxation in a fixed cell, 5 runs (spin-polarised, cell with vacuum): from 1.8 min (40 atoms, 25 k-points, 5 steps) to 31 min (40 atoms, 36 k-points, 10 steps) on 16 vCPUs (AMD EPYC), summing to 62 min.", "r²SCAN single point, 9 runs (spin-polarised): from 2.1 min (40 atoms, 49 k-points, cell with vacuum) to 13 min (80 atoms, 30 k-points, cell with vacuum) on 16 vCPUs (AMD EPYC), summing to 45 min.", "Together these used 31 vCPU-hours.", "These runs were for 5 cuts of its faces together."]}}